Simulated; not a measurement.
{"material": "amorphous Zr₀.₆Hf₀.₄O₂ on GaAs", "family": "amorphous insulators on silicon, germanium and other cubic channels", "design": {"channel": "GaAs", "host": "Zr", "guest": "Hf", "share": 0.4, "nitrogen": 0}, "what": "one cell of amorphous Zr₀.₆Hf₀.₄O₂", "formula": "Hf13Zr20O66", "method": "Quenched from the melt with the learned potential PET-MAD, which also gave the vibrations, and relaxed with its cell in r²SCAN (our DFT code). The gap with vibrations is from one snapshot, so its difference from the gap at rest is noisy. A gap is at Γ. It passes over one filled level for every 20 anions, and up to as many empty ones that are spread over fewer than ten atoms. The optical permittivity is from r²SCAN in VASP.", "check_against_measurements": {"summary": "This method failed its check, against internal photoemission from one group on 12 channels and photoemission from seven groups on silicon. Between channels, a change in the insulator's conduction edge over the channel's valence edge was 0.68 eV off (root mean square), where 0.5 was allowed and predicting no change gives 0.70. A change of insulator was 0.69 eV off for electrons, against 0.64, and 0.87 for holes, against 0.92. Without silica, both were about twice as far off as predicting no change. Against internal photoemission, the conduction edges of insulators other than silica lay 0.5 eV too low on silicon, on average, and 0.5 eV too high on germanium. Barriers for holes were 0.7 eV too high on average, and Al₂O₃'s and HfO₂'s on silicon 0.9 to 2.3 eV too high. Nine of the alloy channels weren't compared, SiGe among them. The channel's gap, which the barrier for electrons subtracts, is unchecked, as are the density, the permittivity and the bonds.", "properties": {}}, "caveats": ["By our own rule, a cell is partly crystallised if its cations' strongest Bragg peak is over half a perfect crystal's. Glassy ones have 0.15 to 0.4 of it, and some lie between.", "The hybrid's gaps of these glasses can miss those of real films by about 2 eV either way. Silica's is 9.9 eV against a measured 8.9 (Afanas'ev and Stesmans, 2000)."], "quench_ps": 13.8, "partly_crystallised": false, "density_g_cm3": 6.91, "optical_permittivity_zz": 4.49, "gap_ev": {"r2scan": 4.264, "hse06": 5.354, "dielectric_dependent_pbe0": 5.862, "dielectric_dependent_pbe0_with_vibrations": 5.554}, "cations": {"Hf": {"anions_around": 6.077, "median_bond_angstrom": 2.095}, "Zr": {"anions_around": 6.9, "median_bond_angstrom": 2.148}}, "largest_force_left_ev_angstrom": 0.017, "structure_from_learned_potential": {"lattice_angstrom": [[10.819, 0.0, 0.0], [0.0, 10.819, 0.0], [0.0, 0.0, 10.819]], "sites_fractional": [["O", 0.1772, 0.4454, 0.7803], ["Hf", 0.0794, 0.2851, 0.1594], ["Zr", 0.7322, 0.9756, 0.9208], ["Hf", 0.4798, 0.3282, 0.572], ["O", 0.0997, 0.9467, 0.7308], ["O", 0.4214, 0.457, 0.8904], ["O", 0.6326, 0.9151, 0.5658], ["Hf", 0.3049, 0.6249, 0.0961], ["Hf", 0.1013, 0.6009, 0.7258], ["Zr", 0.4215, 0.8591, 0.285], ["O", 0.884, 0.8173, 0.5685], ["O", 0.9992, 0.3846, 0.3179], ["Zr", 0.3504, 0.1477, 0.1025], ["Zr", 0.5141, 0.6039, 0.8081], ["O", 0.5327, 0.9806, 0.942], ["O", 0.7384, 0.6622, 0.4989], ["O", 0.2913, 0.0778, 0.9278], ["O", 0.4809, 0.2612, 0.1913], ["Zr", 0.0969, 0.5419, 0.3891], ["O", 0.7502, 0.8869, 0.0978], ["Zr", 0.7101, 0.782, 0.6674], ["Hf", 0.2921, 0.3185, 0.8615], ["O", 0.9321, 0.1423, 0.7608], ["O", 0.2466, 0.2317, 0.2526], ["O", 0.4603, 0.2284, 0.9563], ["O", 0.2375, 0.7064, 0.6643], ["O", 0.8415, 0.0901, 0.5167], ["O", 0.5834, 0.1922, 0.4592], ["O", 0.375, 0.9291, 0.7651], ["Zr", 0.3442, 0.3969, 0.2969], ["O", 0.6186, 0.5683, 0.9741], ["O", 0.0997, 0.9709, 0.489], ["Zr", 0.8869, 0.028, 0.1621], ["O", 0.6377, 0.339, 0.6554], ["O", 0.9187, 0.4101, 0.8013], ["O", 0.1698, 0.8718, 0.962], ["O", 0.311, 0.8199, 0.4603], ["Zr", 0.4732, 0.0907, 0.8034], ["O", 0.7049, 0.3676, 0.9035], ["O", 0.663, 0.7849, 0.8861], ["O", 0.1936, 0.4808, 0.2207], ["O", 0.3982, 0.2467, 0.7205], ["Zr", 0.9405, 0.9863, 0.6338], ["O", 0.3737, 0.9661, 0.1207], ["O", 0.1424, 0.6295, 0.0156], ["O", 0.3252, 0.2934, 0.4602], ["Hf", 0.0149, 0.7625, 0.0091], ["O", 0.5108, 0.7277, 0.666], ["O", 0.8069, 0.9213, 0.7531], ["Hf", 0.3616, 0.8831, 0.9528], ["O", 0.7201, 0.6527, 0.2463], ["O", 0.7866, 0.1126, 0.0362], ["Zr", 0.7684, 0.2675, 0.7547], ["O", 0.4842, 0.7547, 0.1323], ["O", 0.9387, 0.9333, 0.9593], ["O", 0.0653, 0.7266, 0.4336], ["O", 0.7035, 0.5959, 0.7451], ["O", 0.0087, 0.1461, 0.2882], ["O", 0.2829, 0.5383, 0.4295], ["Hf", 0.679, 0.0243, 0.4318], ["O", 0.9494, 0.3874, 0.0762], ["O", 0.3214, 0.0662, 0.562], ["O", 0.3807, 0.6976, 0.9252], ["O", 0.2313, 0.2962, 0.0349], ["O", 0.6563, 0.1145, 0.7887], ["Zr", 0.8095, 0.5358, 0.8832], ["Zr", 0.2491, 0.9117, 0.6206], ["Zr", 0.5506, 0.3884, 0.0221], ["Zr", 0.215, 0.1381, 0.4296], ["O", 0.9512, 0.6141, 0.2853], ["Hf", 0.1415, 0.8615, 0.3288], ["O", 0.8715, 0.3164, 0.5952], ["O", 0.0531, 0.5048, 0.5755], ["Hf", 0.6368, 0.5709, 0.3833], ["O", 0.5193, 0.4216, 0.3932], ["Hf", 0.661, 0.7308, 0.0721], ["O", 0.7659, 0.4082, 0.3693], ["Hf", 0.3822, 0.6571, 0.5395], ["O", 0.4281, 0.4918, 0.1472], ["O", 0.2558, 0.7469, 0.227], ["Zr", 0.0405, 0.3152, 0.6873], ["O", 0.2673, 0.9969, 0.3107], ["O", 0.7692, 0.1608, 0.2932], ["O", 0.1498, 0.2092, 0.7961], ["O", 0.8138, 0.9202, 0.3335], ["O", 0.4425, 0.5037, 0.6383], ["O", 0.496, 0.6891, 0.3899], ["Zr", 0.9018, 0.2495, 0.4241], ["O", 0.0117, 0.8584, 0.1928], ["O", 0.8502, 0.634, 0.0462], ["O", 0.9672, 0.6709, 0.8341], ["Zr", 0.8688, 0.7556, 0.3894], ["Zr", 0.8555, 0.4841, 0.1952], ["Hf", 0.6326, 0.2836, 0.3004], ["O", 0.681, 0.405, 0.1574], ["O", 0.0748, 0.2294, 0.5206], ["O", 0.047, 0.1256, 0.0632], ["O", 0.5523, 0.975, 0.3087], ["Zr", 0.0906, 0.0482, 0.8975]]}, "structure_after_r2scan": {"lattice_angstrom": [[10.869, -0.057, 0.221], [-0.057, 10.863, 0.101], [0.221, 0.101, 10.59]], "sites_fractional": [["O", 0.2056, 0.4223, 0.7825], ["Hf", 0.0736, 0.2824, 0.1604], ["Zr", 0.7144, 0.982, 0.9169], ["Hf", 0.4762, 0.3318, 0.5766], ["O", 0.0848, 0.9505, 0.7327], ["O", 0.4371, 0.4398, 0.8766], ["O", 0.6131, 0.9413, 0.5961], ["Hf", 0.2983, 0.6135, 0.0856], ["Hf", 0.1129, 0.5811, 0.7758], ["Zr", 0.4314, 0.8454, 0.2776], ["O", 0.8816, 0.8478, 0.5636], ["O", 0.006, 0.3867, 0.3277], ["Zr", 0.3472, 0.1389, 0.1234], ["Zr", 0.519, 0.6008, 0.807], ["O", 0.5251, 0.9602, 0.8792], ["O", 0.7415, 0.6876, 0.5009], ["O", 0.2778, 0.0731, 0.9555], ["O", 0.4705, 0.2578, 0.2141], ["Zr", 0.095, 0.5448, 0.4046], ["O", 0.7329, 0.8872, 0.1003], ["Zr", 0.7166, 0.7909, 0.6758], ["Hf", 0.3092, 0.2867, 0.8667], ["O", 0.9321, 0.1627, 0.7665], ["O", 0.2335, 0.2429, 0.2665], ["O", 0.4589, 0.2254, 0.9795], ["O", 0.2309, 0.7021, 0.6703], ["O", 0.814, 0.1148, 0.5391], ["O", 0.5665, 0.1863, 0.4709], ["O", 0.3413, 0.9244, 0.7584], ["Zr", 0.341, 0.4018, 0.299], ["O", 0.6249, 0.5642, 0.97], ["O", 0.1028, 0.9705, 0.4805], ["Zr", 0.8712, 0.0303, 0.158], ["O", 0.6442, 0.3584, 0.6294], ["O", 0.9638, 0.4492, 0.808], ["O", 0.1644, 0.869, 0.964], ["O", 0.3054, 0.8159, 0.4441], ["Zr", 0.4898, 0.0414, 0.7068], ["O", 0.7218, 0.3714, 0.8861], ["O", 0.6802, 0.7821, 0.8841], ["O", 0.1964, 0.4972, 0.2187], ["O", 0.4188, 0.2169, 0.718], ["Zr", 0.9428, 0.0149, 0.6308], ["O", 0.4158, 0.9637, 0.1112], ["O", 0.1488, 0.6194, 0.971], ["O", 0.3178, 0.2958, 0.475], ["Hf", 0.0092, 0.7674, 0.0013], ["O", 0.5151, 0.7306, 0.667], ["O", 0.8092, 0.9394, 0.7547], ["Hf", 0.3595, 0.8894, 0.9476], ["O", 0.7079, 0.6305, 0.2472], ["O", 0.7666, 0.1129, 0.037], ["Zr", 0.76, 0.2669, 0.7339], ["O", 0.4938, 0.7337, 0.14], ["O", 0.9336, 0.9325, 0.9712], ["O", 0.0707, 0.7333, 0.4317], ["O", 0.7131, 0.6024, 0.7364], ["O", 0.9899, 0.15, 0.2883], ["O", 0.2866, 0.5441, 0.4267], ["Hf", 0.6739, 0.0302, 0.4346], ["O", 0.9529, 0.3925, 0.0825], ["O", 0.3296, 0.0443, 0.555], ["O", 0.3896, 0.6995, 0.9238], ["O", 0.227, 0.2884, 0.0402], ["O", 0.6512, 0.1228, 0.7767], ["Zr", 0.8167, 0.5443, 0.8765], ["Zr", 0.2252, 0.8937, 0.6172], ["Zr", 0.5571, 0.379, 0.0173], ["Zr", 0.2195, 0.1369, 0.4375], ["O", 0.9363, 0.6074, 0.3119], ["Hf", 0.1496, 0.8648, 0.3152], ["O", 0.8885, 0.3396, 0.5984], ["O", 0.0808, 0.4998, 0.5879], ["Hf", 0.6423, 0.5708, 0.409], ["O", 0.5161, 0.4254, 0.3926], ["Hf", 0.6664, 0.721, 0.0752], ["O", 0.7616, 0.4073, 0.3749], ["Hf", 0.3778, 0.6577, 0.5433], ["O", 0.4235, 0.4827, 0.1332], ["O", 0.2567, 0.7576, 0.1973], ["Zr", 0.0541, 0.3166, 0.6935], ["O", 0.2644, 0.013, 0.2849], ["O", 0.7568, 0.1628, 0.3019], ["O", 0.1635, 0.1935, 0.7887], ["O", 0.8059, 0.9319, 0.3347], ["O", 0.4464, 0.5096, 0.634], ["O", 0.5035, 0.6891, 0.3978], ["Zr", 0.8966, 0.2562, 0.4273], ["O", 0.0001, 0.8491, 0.207], ["O", 0.8541, 0.6326, 0.0507], ["O", 0.9643, 0.6902, 0.8327], ["Zr", 0.8814, 0.7727, 0.3897], ["Zr", 0.8528, 0.4858, 0.2023], ["Hf", 0.6248, 0.2876, 0.3051], ["O", 0.6883, 0.3883, 0.1506], ["O", 0.0636, 0.2005, 0.5328], ["O", 0.0273, 0.1293, 0.061], ["O", 0.546, 0.9666, 0.3284], ["Zr", 0.0939, 0.0474, 0.9034]]}, "run_times": ["r²SCAN and HSE06 on the channel's crystal in our DFT code (8 atoms): 46 s on 16 vCPUs (Intel Xeon).", "melt, quench and vibrations of the glass with PET-MAD, 6 runs (99 atoms): 1,718 to 1,877 s each on 4 vCPUs (AMD EPYC).", "r²SCAN relaxation of the glass in our DFT code, 6 runs (99 atoms): 141 to 843 s each on 16 vCPUs (AMD EPYC, Intel Xeon).", "levels of the glass in our DFT code, once with HSE06 and twice with dielectric-dependent PBE0, 6 runs (99 atoms): 269 to 452 s each on 16 vCPUs (AMD EPYC).", "melt and quench of the insulator on the channel with PET-MAD, 10 runs (226 atoms): 507 to 1,978 s each on 16 vCPUs (AMD EPYC, Intel Xeon).", "r²SCAN relaxation of the stack in our DFT code, 10 runs (226 atoms): 268 to 491 s each on 16 vCPUs (AMD EPYC, Intel Xeon)."]}